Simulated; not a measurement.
{"formula": "CuTa2O6", "space_group": "Pmmm", "property": "refractive index and optical absorption", "method": {"name": "r²SCAN by independent particles, moved to HSE06's gap, without excitons, local fields, phonons or spin–orbit coupling", "program": "dft", "known_error": "We have no test on magnets, and in our tests on 54 other crystals with direct gaps over 1.2 eV, it missed the refractive index measured below the gap by 3% on average."}, "notes": ["The onsets share the error of HSE06's gap. In our tests on nine magnetic oxides of copper, HSE06's gap was always wider than the measured one, by 1.4 eV on average.", "Coordinates of k are in the reciprocal axes of the conventional cell.", "The remaining notes are on the crystal's structure and ground state.", "r²SCAN can choose the wrong magnetic order, or give one to a crystal that really has none."], "caution": "Some of these results are doubtful; see the notes after them.", "values": {"refractive_index_at_long_wavelengths": 2.15, "electronic_permittivity": 4.61, "refractive_index_at_589_nm": 2.21, "refractive_index_at_589_nm_by_polarisation": {"along a": 2.24, "along b": 2.18, "along c": 2.19}, "birefringence_at_long_wavelengths": 0.053, "birefringence_at_589_nm": 0.059, "abbe_number": 26, "onset_of_direct_absorption_at_1_per_μm_eV": 3.65, "onset_above_band_gap_eV": 0.42, "onset_of_direct_absorption_at_10_per_μm_eV": 4.7, "direct_absorption_at_589_nm_per_μm": 0, "efficiency_of_an_ideal_solar_cell_0.5_μm_thick_by_direct_absorption_percent": 0.8}, "structure": {"cell": {"a": 7.5, "b": 7.531, "c": 15.042}, "sites": [["Cu", "1a", 0, 0, 0], ["Cu", "1b", 0.5, 0, 0], ["Cu", "1c", 0, 0, 0.5], ["Cu", "1g", 0, 0.5, 0.5], ["Cu", "2r", 0, 0.5, 0.2513], ["Cu", "2s", 0.5, 0, 0.2478], ["Ta", "8A", 0.2508, 0.256, 0.1255], ["Ta", "8A", 0.2557, 0.249, 0.3762], ["O", "4u", 0, 0.1783, 0.404], ["O", "4u", 0, 0.1811, 0.0941], ["O", "4v", 0.5, 0.2969, 0.1483], ["O", "4v", 0.5, 0.3076, 0.3523], ["O", "4w", 0.3061, 0, 0.1611], ["O", "4w", 0.3098, 0, 0.3396], ["O", "4x", 0.184, 0.5, 0.4069], ["O", "4x", 0.205, 0.5, 0.0965], ["O", "4y", 0.3137, 0.184, 0], ["O", "4z", 0.2998, 0.2038, 0.5], ["O", "8A", 0.18, 0.3108, 0.2506]], "relaxed_in": "r²SCAN", "starting_structure": "a calculated one from the Materials Project"}, "ground_state": {"method": "r²SCAN", "program": "dft", "energy_above_hull_meV_per_atom": 5, "magnetic_order": "ferrimagnetic"}, "notes_on_the_results": {"notes": ["Every transition is moved up by 2.10 eV, which makes the least direct gap 3.33 eV, as in HSE06. The band gap in HSE06 is 3.23 eV, and without phonons nothing is absorbed between the two. The calculated cell is nearly 2 copies of a smaller one, whose bands it folds together, so the least direct gap here may be an indirect gap of that smaller cell.", "The transition across r²SCAN's least direct gap, at the zone-boundary point k = (0, 0.5, 0) in this cell's folded zone, is forbidden or nearly so: its Kane energy 2|p|²/m is under 0.01 eV. The first transition at that point whose mean Kane energy is 1 eV or more lies 1.76 eV higher.", "Direct absorption that is under 1 per μm, but can still matter in a thick piece, begins at the least direct gap of 3.33 eV.", "Some polarisation reaches 1 per μm at 3.63 eV, and at 3.73 eV all of them do, a spread of 0.10 eV. By axis, it is first reached at 3.73 eV along a, 3.68 eV along b and 3.63 eV along c.", "Up to 10 eV, the mean ε₂, smoothed by 0.1 eV, has peaks of 0.74 at 3.9 eV and 6.4 at 8.1 eV.", "The shift exceeds the gap that it corrects, so the strength of the absorption near the edge is uncertain. Where that absorption is strong, the index is uncertain too, even at long wavelengths. In a magnet one shift for all transitions is crude, and those within an ion's own shell, which colour many such crystals, are missing.", "The remaining notes are on the crystal's structure and ground state.", "Without a U, the gap in r²SCAN of a compound with moments on an open d shell can be several times too narrow."]}, "run_times": {"this_property": ["HSE06 single point (72 atoms, 8 k-points, spin-polarised): 2.4 min on 32 vCPUs (Intel Xeon).", "r²SCAN single point with independent-particle optics (72 atoms, 64 k-points, 598 bands, k·p interpolation between the k-points, spin-polarised): 6.0 min on 16 vCPUs (AMD EPYC).", "r²SCAN single point with independent-particle optics (72 atoms, 64 k-points, 1 k-point for the optics, 168 empty bands, spin-polarised): 4.5 min on 16 vCPUs (AMD EPYC).", "Together these used 4.1 vCPU-hours."]}}